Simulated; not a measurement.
{"formula": "Na2Sb(SO4)F3", "space_group": "Cmce", "property": "band gap", "method": {"name": "HSE06, without phonons or spin–orbit coupling, but for the values that name the coupling", "program": "dft", "known_error": "In our tests on crystals other than halides to which it gave 4 to 6 eV, HSE06 missed 14 measured band gaps by 0.4 eV on average, nearly always too narrow, and 28 edges of absorption by as much, either way."}, "notes": ["HSE06's band edges were sought on its k-mesh, at points where the ground state's bands lie at or near their edges, and where its own levels pointed to a narrower gap. So a place that symmetry doesn't fix is usually taken from those bands, and is only rough.", "The change that spin–orbit coupling makes to the gap is from HSE06 made self-consistent with it.", "Coordinates of k are in the reciprocal axes of the conventional cell."], "structure": {"cell": {"a": 15.024, "b": 7.131, "c": 11.086}, "sites": [["Na", "8d", 0.1175, 0, 0], ["Na", "8e", 0.25, 0.2194, 0.25], ["Sb", "8f", 0, 0.1102, 0.3358], ["S", "8d", 0.3166, 0, 0], ["O", "16g", 0.1249, 0.165, 0.4764], ["O", "16g", 0.2398, 0.0346, 0.6065], ["F", "8f", 0, 0.1212, 0.8825], ["F", "16g", 0.0925, 0.1904, 0.2192]], "relaxed_in": "r²SCAN", "starting_structure": "a measured one from the Crystallography Open Database"}, "values": {"band_gap_eV": 5.99, "gap_type": "indirect", "valence_top_at": "zone-boundary point k = (1, 0, 0)", "conduction_bottom_at": "near k = (0, 0.33, 0)", "least_direct_gap_eV": 6.09, "least_direct_gap_at": "near k = (0, 0.28, 0)", "band_gap_with_spin_orbit_eV": 5.94, "least_direct_gap_with_spin_orbit_eV": 6.03}, "ground_state": {"method": "r²SCAN", "program": "dft", "energy_above_hull_meV_per_atom": 0, "band_gap_eV": 5.09, "band_gap_with_spin_orbit_eV": 5.04, "magnetic_order": "none"}, "run_times": {"this_property": ["HSE06 single point with band energies, 2 runs (44 atoms, 12 k-points): 34 s (bands at 1 k-point) and 52 s (bands at 4 k-points) on 16 vCPUs.", "HSE06+SOC single point with band energies (44 atoms, 12 k-points, bands at 1 k-point): 2.9 min on 32 vCPUs (AMD EPYC).", "Together these used 1.9 vCPU-hours."]}}